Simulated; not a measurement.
{"material": "amorphous SiO₂/largely crystalline HfO₂ with an oxide layer of 75% Pa and 25% In", "family": "dipole layers between amorphous silica and largely crystalline hafnia", "design": {"dopant": "In", "codopant": "Pa", "share": 75}, "added_cations_1e14_per_cm2": {"In": 1.81, "Pa": 5.44}, "method": "Learned potentials made this structure. NEP89 quenched the two films, and PET-MAD relaxed them, and then, with every mass set to 25 u, melted the middle of the stack at 5000 K, held it at 3200 K for 4.5 ps, cooled it to 1400 K in 9 ps and then to 100 K, and relaxed it. r²SCAN at 500 eV (PAW, Γ point, dipole correction) then relaxed it for up to 12 steps, towards 0.12 eV/Å. Atoms tagged 0 stayed where the potentials put them, and those tagged 2 moved as one body. The undoped stacks' and crystalline oxides' values were calculated beforehand in the DFT code, with the same PAW files. A threshold shift is the vacuum step of a blank, which is the same stack with a layer of HfO₂, less this stack's.", "check_against_measurements": "This method missed its check: for six elements, differences between mean shifts were 0.32 V off, where 0.25 was allowed and predicting no change gives 0.44. That supports a large change's direction, and not its size. The other quantities are unchecked. No measured shift was compared for In. No measured shift was compared for Pa.", "limits": "There is no silicon channel, gate metal or fixed charge, and the layer was put at the interface by hand. The potentials have no explicit long-range electrostatics. PET-MAD's energies favour large dipoles more than r²SCAN's do, so it probably exaggerates differences between layers. The slab's free faces can set its gap. The melt's height is fixed by an assumed volume for each oxide, which the added thickness mostly repeats.", "note": "This is one small glass. Its step scatters from glass to glass by 0.6 to 1.2 V, depending on the layer, so only the mean of many is a prediction. A state's shares are as the DFT code divides it among the atoms, and another division would give other shares.", "zero_of_the_shifts": "The blank only adds HfO₂ to HfO₂, which should shift nothing, yet its vacuum step lies 0.26 ± 0.05 V from that of the stack with no layer, for an unknown cause. So the zero of these shifts is unsure by about that much, and those from the blank were mostly more negative than the measured ones. This layer's mean shift is negative from the blank and positive from the stack with no layer, so the calculation doesn't show which way it moves a threshold.", "threshold_shift_of_all_cells_V": {"mean": -0.176, "standard_error": 0.06, "cells": 127, "mean_from_the_stack_with_no_layer": 0.085}, "r2SCAN": {"vacuum_step_hafnia_less_silica_eV": -1.442, "slab_gap_eV": 2.332, "highest_filled_state_shares": {"O": 0.94, "Si": 0.0, "Hf": 0.04, "In": 0.0, "Pa": 0.02}, "lowest_empty_state_shares": {"O": 0.09, "Si": 0.0, "Hf": 0.0, "In": 0.0, "Pa": 0.91}, "threshold_shift_V": -0.218, "largest_force_left_eV_per_angstrom": 0.043, "dopants": {"In": {"effective_coordination_number": 4.92, "oxygen_bond_angstrom": 2.133, "share_of_its_oxygens_on_Si": 0.36, "share_of_its_oxygens_on_Hf": 0.45}, "Pa": {"effective_coordination_number": 4.67, "oxygen_bond_angstrom": 2.134, "share_of_its_oxygens_on_Si": 0.44, "share_of_its_oxygens_on_Hf": 0.48}}, "Si_O_Si_bridges": 39, "oxygens_on_one_Si": 17, "O_O_bonds": 0}, "structure_from_the_learned_potentials": {"cell_angstrom": [10.5, 10.5, 30.0], "elements": "O O O O O O Si O O O O Si O Si O O O O O O Si Si O O O Si O O Si Si O O Si O O O Si Si O O O Si O Si O Si O O O O O Si Si Si O O Si Si O Si O Si O Si O O O Si O O O Si O Hf Hf O O Hf O Hf Hf O O Hf O O Hf O O O O O Hf Hf Hf O O O O O O Hf O Hf O O O Hf O Hf O Hf Hf Hf O O Hf O O O O O O Hf O O O O O O O O Hf O O O Hf Hf O O Hf Hf O O O O O O In O Pa In O O O O Pa Pa O Pa O O O Pa Pa O O O O O", "tags": "01110010100100101010101110010100001011001011010001100111001001001101110112221122112222222111111122212222122211122111112121111222112112212122211111111111111111111111111111", "positions_angstrom": [[5.513, 0.102, 5.721], [9.72, 0.465, 9.882], [10.131, 6.568, 12.33], [5.806, 7.084, 10.768], [1.048, 9.253, 6.485], [4.401, 6.578, 8.61], [4.237, 3.092, 9.587], [0.268, 1.223, 5.68], [5.45, 0.791, 12.742], [9.171, 1.807, 7.666], [7.974, 6.078, 5.552], [6.064, 1.406, 11.394], [6.774, 4.021, 6.53], [9.333, 6.546, 8.294], [2.447, 0.687, 16.362], [2.059, 8.61, 8.798], [9.656, 8.61, 10.709], [5.366, 3.629, 8.612], [9.121, 6.343, 9.89], [2.837, 3.448, 9.172], [4.974, 7.76, 9.569], [8.251, 4.642, 6.331], [1.158, 4.666, 11.379], [7.805, 7.552, 12.148], [10.457, 6.114, 16.141], [6.03, 10.327, 8.735], [4.247, 4.987, 6.567], [6.292, 0.238, 10.254], [10.263, 1.562, 8.819], [2.31, 8.524, 10.376], [8.074, 7.434, 7.739], [4.642, 2.486, 6.313], [9.298, 1.867, 6.046], [9.106, 3.44, 5.609], [10.119, 0.012, 12.489], [2.879, 0.58, 6.22], [4.839, 10.077, 13.604], [1.202, 6.096, 12.128], [4.71, 0.629, 8.195], [7.489, 8.835, 5.625], [3.207, 10.253, 13.469], [4.408, 0.924, 6.605], [1.841, 7.148, 11.042], [7.508, 3.256, 16.324], [7.22, 0.104, 7.682], [2.67, 3.6, 15.824], [5.75, 8.758, 8.498], [9.016, 5.047, 7.72], [2.831, 7.26, 6.664], [2.009, 2.127, 11.618], [1.497, 9.797, 10.993], [1.318, 0.357, 6.601], [1.547, 7.996, 7.391], [0.739, 3.13, 11.242], [1.926, 6.119, 13.526], [10.32, 2.666, 12.548], [7.268, 7.373, 6.306], [4.265, 6.544, 6.988], [5.76, 6.17, 13.314], [5.257, 3.793, 6.999], [1.049, 0.831, 8.137], [6.174, 7.383, 12.333], [5.643, 7.14, 6.345], [7.098, 10.354, 6.07], [4.88, 2.4, 10.85], [3.915, 8.67, 10.426], [0.276, 7.023, 7.674], [10.364, 10.005, 10.978], [1.877, 3.251, 17.228], [0.093, 2.832, 9.777], [8.124, 0.929, 5.408], [9.12, 7.2, 11.256], [7.946, 2.396, 19.716], [0.528, 1.888, 24.161], [0.528, 7.143, 24.159], [5.781, 3.041, 24.583], [9.277, 8.671, 16.66], [5.882, 3.495, 19.284], [9.282, 8.293, 24.584], [9.279, 9.728, 23.056], [0.77, 0.754, 20.463], [8.186, 7.427, 18.714], [2.273, 8.291, 24.586], [7.528, 7.144, 24.164], [7.528, 0.639, 22.575], [4.028, 0.639, 22.573], [2.278, 4.477, 23.063], [5.779, 8.292, 24.592], [9.279, 5.85, 24.533], [4.098, 4.609, 19.001], [5.822, 4.726, 20.939], [2.327, 4.756, 20.946], [4.056, 0.716, 20.379], [2.308, 8.54, 18.837], [7.345, 0.648, 20.459], [0.332, 7.9, 19.122], [7.532, 3.365, 22.768], [4.028, 5.89, 22.578], [0.531, 5.882, 22.58], [0.328, 2.34, 19.208], [0.53, 3.356, 22.77], [4.028, 7.141, 24.164], [5.775, 0.601, 24.53], [2.277, 9.726, 23.054], [5.668, 1.962, 20.562], [0.528, 8.606, 22.761], [2.281, 5.849, 24.534], [5.78, 4.482, 23.058], [0.952, 10.306, 18.657], [4.084, 6.144, 20.399], [3.836, 7.539, 15.14], [5.778, 9.729, 23.06], [9.282, 4.479, 23.062], [7.652, 6.258, 20.509], [1.721, 2.896, 14.705], [10.486, 0.665, 14.891], [2.257, 3.604, 19.294], [5.671, 9.989, 20.959], [2.276, 3.038, 24.591], [2.398, 2.021, 20.601], [4.029, 3.364, 22.773], [8.963, 3.537, 17.086], [9.248, 7.296, 21.05], [1.738, 6.918, 15.426], [4.108, 2.832, 15.723], [9.277, 0.598, 24.528], [4.029, 8.612, 22.775], [0.528, 0.632, 22.576], [9.251, 4.726, 20.92], [9.342, 10.36, 20.627], [7.527, 5.891, 22.58], [6.242, 7.317, 16.895], [9.32, 9.213, 18.605], [9.279, 3.04, 24.588], [5.776, 5.85, 24.532], [7.288, 9.917, 18.85], [7.529, 1.895, 24.157], [0.46, 6.369, 20.519], [7.528, 8.613, 22.773], [2.277, 0.596, 24.526], [4.027, 1.891, 24.159], [9.284, 3.748, 19.116], [2.338, 9.957, 20.84], [4.154, 10.025, 18.597], [4.002, 7.354, 18.724], [2.318, 7.246, 20.532], [7.883, 10.298, 13.988], [5.158, 10.335, 15.197], [8.554, 1.764, 13.295], [7.486, 4.891, 18.89], [9.286, 9.036, 14.362], [5.805, 8.434, 18.708], [8.068, 7.192, 14.848], [0.652, 8.39, 14.425], [0.548, 4.938, 19.033], [7.73, 2.4, 15.024], [8.528, 6.5, 16.727], [5.205, 6.209, 15.403], [6.393, 2.584, 17.37], [1.574, 1.119, 13.393], [4.014, 2.119, 18.646], [7.429, 2.156, 11.669], [9.287, 0.62, 17.58], [0.48, 1.339, 16.923], [4.515, 1.04, 16.822], [6.89, 4.768, 15.993], [1.97, 8.103, 16.989], [5.497, 8.71, 12.991], [2.992, 5.184, 15.834], [5.895, 7.24, 20.454]]}, "structure_after_r2SCAN": {"cell_angstrom": [10.5, 10.5, 30.0], "elements": "O O O O O O Si O O O O Si O Si O O O O O O Si Si O O O Si O O Si Si O O Si O O O Si Si O O O Si O Si O Si O O O O O Si Si Si O O Si Si O Si O Si O Si O O O Si O O O Si O Hf Hf O O Hf O Hf Hf O O Hf O O Hf O O O O O Hf Hf Hf O O O O O O Hf O Hf O O O Hf O Hf O Hf Hf Hf O O Hf O O O O O O Hf O O O O O O O O Hf O O O Hf Hf O O Hf Hf O O O O O O In O Pa In O O O O Pa Pa O Pa O O O Pa Pa O O O O O", "tags": "01110010100100101010101110010100001011001011010001100111001001001101110112221122112222222111111122212222122211122111112121111222112112212122211111111111111111111111111111", "positions_angstrom": [[5.513, 0.102, 5.721], [9.754, 0.477, 9.91], [10.275, 6.681, 12.332], [5.928, 7.059, 10.708], [1.048, 9.253, 6.485], [4.401, 6.578, 8.61], [4.243, 3.089, 9.595], [0.268, 1.223, 5.68], [5.749, 0.823, 12.754], [9.171, 1.807, 7.666], [7.974, 6.078, 5.552], [6.192, 1.453, 11.337], [6.774, 4.021, 6.53], [9.333, 6.546, 8.294], [2.973, 0.545, 16.449], [2.059, 8.61, 8.798], [9.888, 8.552, 10.512], [5.366, 3.629, 8.612], [9.163, 6.3, 9.892], [2.837, 3.448, 9.172], [5.029, 7.736, 9.557], [8.251, 4.642, 6.331], [1.108, 4.69, 11.31], [7.978, 7.693, 12.042], [10.921, 5.933, 16.062], [6.03, 10.327, 8.735], [4.247, 4.987, 6.567], [6.336, 0.244, 10.24], [10.263, 1.562, 8.819], [2.396, 8.529, 10.355], [8.074, 7.434, 7.739], [4.642, 2.486, 6.313], [9.298, 1.867, 6.046], [9.106, 3.44, 5.609], [10.202, -0.109, 12.448], [2.879, 0.58, 6.22], [5.066, 10.067, 13.514], [1.308, 6.089, 12.087], [4.71, 0.629, 8.195], [7.489, 8.835, 5.625], [3.456, 10.285, 13.332], [4.408, 0.924, 6.605], [1.96, 7.148, 11.027], [7.967, 3.123, 16.24], [7.22, 0.104, 7.682], [3.136, 3.426, 15.717], [5.75, 8.758, 8.498], [9.016, 5.047, 7.72], [2.831, 7.26, 6.664], [2.152, 2.183, 11.507], [1.617, 9.837, 10.985], [1.318, 0.357, 6.601], [1.547, 7.996, 7.391], [0.827, 3.126, 11.171], [2.119, 5.97, 13.427], [10.482, 2.528, 12.482], [7.268, 7.373, 6.306], [4.265, 6.544, 6.988], [6.122, 6.178, 13.25], [5.257, 3.793, 6.999], [1.049, 0.831, 8.137], [6.374, 7.404, 12.239], [5.643, 7.14, 6.345], [7.098, 10.354, 6.07], [4.952, 2.411, 10.847], [3.993, 8.664, 10.418], [0.276, 7.023, 7.674], [10.468, 9.972, 10.912], [2.362, 3.106, 17.133], [0.124, 2.842, 9.738], [8.124, 0.929, 5.408], [9.27, 7.23, 11.193], [8.488, 2.192, 19.628], [1.074, 1.676, 24.077], [1.074, 6.931, 24.075], [6.326, 2.829, 24.498], [9.73, 8.4, 16.61], [6.408, 3.305, 19.216], [9.828, 8.081, 24.5], [9.825, 9.516, 22.971], [1.305, 0.552, 20.383], [8.651, 7.231, 18.636], [2.819, 8.079, 24.501], [8.073, 6.932, 24.08], [8.073, 0.427, 22.49], [4.573, 0.427, 22.488], [2.824, 4.265, 22.978], [6.324, 8.08, 24.507], [9.824, 5.638, 24.448], [4.628, 4.43, 18.916], [6.368, 4.518, 20.854], [2.872, 4.544, 20.86], [4.594, 0.517, 20.308], [2.815, 8.345, 18.773], [7.884, 0.453, 20.39], [0.85, 7.695, 19.051], [8.077, 3.153, 22.684], [4.574, 5.678, 22.493], [1.077, 5.67, 22.495], [0.842, 2.122, 19.099], [1.076, 3.144, 22.686], [4.573, 6.929, 24.079], [6.321, 0.389, 24.445], [2.823, 9.514, 22.97], [6.213, 1.758, 20.474], [1.074, 8.394, 22.677], [2.827, 5.637, 24.45], [6.326, 4.27, 22.974], [1.457, 10.118, 18.57], [4.603, 5.952, 20.326], [4.246, 7.351, 14.998], [6.324, 9.517, 22.976], [9.828, 4.267, 22.977], [8.172, 6.054, 20.43], [2.207, 2.679, 14.599], [10.995, 0.487, 14.839], [2.787, 3.411, 19.211], [6.21, 9.79, 20.873], [2.822, 2.826, 24.506], [2.922, 1.82, 20.507], [4.574, 3.152, 22.689], [9.435, 3.372, 16.977], [9.77, 7.098, 20.955], [2.124, 6.789, 15.328], [4.597, 2.701, 15.7], [9.823, 0.386, 24.444], [4.575, 8.4, 22.69], [1.073, 0.42, 22.492], [9.781, 4.511, 20.83], [9.877, 10.167, 20.532], [8.073, 5.679, 22.496], [6.664, 7.132, 16.788], [9.83, 8.992, 18.543], [9.824, 2.828, 24.503], [6.322, 5.638, 24.448], [7.823, 9.724, 18.782], [8.074, 1.683, 24.073], [0.979, 6.158, 20.441], [8.073, 8.401, 22.689], [2.823, 0.384, 24.442], [4.573, 1.679, 24.074], [9.801, 3.55, 19.027], [2.873, 9.758, 20.745], [4.7, 9.867, 18.52], [4.527, 7.198, 18.685], [2.832, 7.039, 20.459], [8.217, 10.159, 14.124], [5.417, 10.215, 15.102], [8.676, 1.544, 13.141], [8.026, 4.701, 18.797], [9.66, 8.886, 14.382], [6.341, 8.241, 18.644], [8.491, 7.021, 14.812], [1.064, 8.292, 14.379], [1.076, 4.725, 18.958], [8.109, 2.35, 14.886], [8.972, 6.275, 16.645], [5.602, 6.043, 15.332], [6.896, 2.416, 17.295], [1.761, 1.063, 13.204], [4.556, 1.956, 18.591], [7.582, 2.181, 11.56], [9.815, 0.363, 17.433], [1.008, 1.149, 16.886], [5.026, 0.909, 16.786], [7.341, 4.648, 15.955], [2.484, 7.889, 16.932], [5.662, 8.722, 12.841], [3.426, 5.017, 15.642], [6.418, 7.034, 20.395]]}, "run_times": ["melt and quench of 2 cells with the learned potential PET-MAD, 64 runs (170 atoms): 4,447 to 6,312 s each on 4 vCPUs (AMD EPYC).", "r²SCAN relaxation, 128 runs (170 atoms): 335 to 3,341 s each on 16 vCPUs (AMD EPYC, Intel Xeon).", "HSE06 single point, 4 runs (170 atoms): 583 to 734 s each on 16 vCPUs (AMD EPYC)."]}